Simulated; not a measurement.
{"formula": "MnSi", "space_group": "P2_13", "property": "magnetic ground state among collinear orders", "method": {"name": "r²SCAN", "program": "dft", "known_error": "On metals of V to Ni other than oxides and halides in our tests, it told rightly whether a magnet has a net moment or is an antiferromagnet in 82 of 96, made strong magnets' net moments 14% too large on average, and gave moments to 13 of 22 that have no magnetic order."}, "notes": ["The moments are spins alone, and a site's is that within a sphere whose radius is about 0.4 of its atom's shortest bond.", "Moments that are too large can reverse the polarisation's sign, as they do in iron.", "In our tests r²SCAN made most magnetic metals' net moments too large, a few by over half. A weak moment can be several times too large, and even a large one may not be real."], "caution": "Some of these results are doubtful; see the notes after them.", "values": {"magnetic_order": "ferromagnetic", "kind_of_order_is_decided_in_this_method": true, "net_moment_μB_per_formula_unit": 2.02, "magnetisation_T": 1.0, "site_moments_μB": {"Mn": 2.19, "Si": -0.13}, "spin_polarisation_at_fermi_level_percent": -67, "list_of_orders": [{"order": "parallel spins", "energy_meV_per_magnetic_atom": 0}, {"order": "spins opposed in 1/3 of the Mn–Mn pairs at 2.80 Å and 2/3 at 4.40 Å", "energy_meV_per_magnetic_atom": 68}, {"order": "spins opposed in 1/3 of the Mn–Mn pairs at 2.80 Å and 1/3 at 4.40 Å", "energy_meV_per_magnetic_atom": 81}, {"order": "spins opposed in half of the Mn–Mn pairs at 2.80 Å and half at 4.40 Å (2.0 μB on only 3/4 of the Mn)", "energy_meV_per_magnetic_atom": 124}]}, "measured": ["The measured magnetic order is ferromagnetic, twisted into a 180 Å helix along [111], at low temperature (quoted by Miyake et al., arXiv:0901.4435, 2009).", "The measured net moment is 0.4 μB per formula unit, at 5 K, from the saturated magnetisation, on a single crystal (Stishov et al., arXiv:cond-mat/0702460, 2007).", "The measured ordered moment of its Mn atoms is about 0.4 μB, in the limit of 0 K (quoted by Amato et al., arXiv:1405.0140, 2014).", "A real order can be non-collinear, or repeat over a longer distance than any of the few arrangements that are calculated.", "A measured moment includes the orbital part, which a calculation without spin–orbit coupling leaves out.", "An ordered moment that is measured by neutrons includes the orbital part, and in an antiferromagnet is lowered by zero-point fluctuations of the spins, while a calculated one is the spin within a sphere.", "Measured: ordered moment 0.4 μB (B20, for Mn, approximate, helical ordered state).", "Measured: ordered moment 0.4 μB (cubic B20, for Mn, 0 K).", "Measured: ordered moment 0.4 μB (B20, for Mn, approximate, low-temperature helical phase).", "Measured: saturation magnetisation 0.205 T (B20, bulk).", "Measured: saturation magnetisation 0.188 T (field-induced saturation, low temperature).", "Measured: saturation moment per atom 0.2 μB (below Curie temperature).", "Measured: saturation moment per atom 0.2 μB (cubic B20, single crystal, SQUID magnetometry)."], "structure": {"cell": {"a": 4.556}, "sites": [["Mn", "4a", 0.1109, 0.1109, 0.1109], ["Si", "4a", 0.4047, 0.4047, 0.4047]], "relaxed_in": "r²SCAN", "starting_structure": "a measured one from the Crystallography Open Database"}, "ground_state": {"method": "r²SCAN", "program": "dft", "energy_above_hull_meV_per_atom": 0}, "notes_on_the_results": {"notes": ["By their coarse meshes of k-points, the list's energies can be several meV off.", "The polarisation is averaged over about 0.1 eV, and is negative since it favours the minority spin.", "This is the lowest state found from 14 collinear starts. The list's distances and energies, per Mn, are from rougher runs with fewer k-points, on the structure relaxed from parallel spins. With the two compared states relaxed and with the full k-points, the best other state lies 59 meV per Mn higher. The list leaves out further states, from +172 up."]}}